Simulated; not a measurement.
{"property": "adsorption energy", "adsorbate": "Sn(NMe2)4", "adsorbate_name": "tetrakis(dimethylamido)tin", "adsorbate_formula": "C8H24N4Sn", "surface": "a free sheet of graphene", "series": ["Adsorption of the compounds M(NMe2)4 on a free sheet of graphene, changing the central atom M", "Adsorption of Sn(NMe2)4 on layered materials, changing the material"], "definition": "The energy of the slab with one adsorbate, less those of the relaxed clean slab and the free adsorbate, so that a negative one means binding. It has no zero-point, thermal or spin–orbit term.", "method": "Plane-wave PAW DFT, with a dipole correction and Gaussian smearing of 0.2 eV, extrapolated to none. r²SCAN+rVV10 relaxed the slabs at a cutoff of 570 eV with a shifted 3×3 mesh. rev-vdW-DF2 and RPBE-D3 are self-consistent single points on those structures, at 510 eV. D3 is the dftd3 library's, with zero damping for RPBE. The free adsorbate is in a box, at Γ with 0.01 eV of smearing, relaxed from a conformer that the learned potential OrbMol chose. The DFT code's cutoffs are the middle of a smooth edge, and its single points have its search for lower electronic states. The slab's runs have no spin.", "slab": "The sheet has the bulk crystal's lattice, and one atom is held so that it can't drift. Its cell has 50 C, and one adsorbate on one side, which is 0.77 per nm².", "search": "The learned potential PET-MAD with D3 and another learned potential proposed poses from 240 starts and 48 further moves. DFT took a few steps in 10 trials, and went on to relax 4. The search was for the whole molecule, and didn't look for its reactions, whose products may lie much lower. Starts were put in contact, so a barrier may lie between the gas and a structure here.", "known_errors": "Against 9 measured energies of hydrocarbons, N₂ and CO on graphite or graphene, r²SCAN+rVV10 passed our check. It missed them by 0.01 eV on average (3% of their mean), and changes between like cases by 0.02 eV (7%). The other methods' errors in the energies were 6% in rev-vdW-DF2 and 6% in RPBE-D3. None of those adsorbates had Sn, so this case counts as unchecked. In 76 adsorptions of molecules on silicon and, less often, its oxide and nitride, mostly weak ones, the mean differences from our values corrected to CCSD(T) were 8% (0.05 eV) for r²SCAN+rVV10, 10% for rev-vdW-DF2, 12% for ωB97M-V, 15% for RPBE-D3 and 17% for HSE06-D3. In 70 random cases, two searches that were at least as thorough as this one differed by over 0.05 eV in five (by up to 1.2 eV, or about 50%), and in a sixth only one of them found a minimum with the molecule whole. So a lower structure is missed in a few per cent or more. In 25 cases, 1.3 to 2 times the area moved the energy by 0.02 eV on average (1%), and 0.19 at most. In 27 cases on nine crystalline faces, a slab half as thick again moved it by 0.01 eV on average (1%) and 0.08 at most, but on rutile TiO₂(110) the thickness moved it by up to 0.3 eV (12%).", "adsorption_energy_eV": {"r²SCAN+rVV10": -0.7, "rev-vdW-DF2": -0.66, "RPBE-D3": -0.67}, "agreement": "The 3 functionals agree on the sign. They span 0.04 eV, or 6% of r²SCAN+rVV10's value.", "log10_of_the_desorption_rate_per_s": {"about": "Only an estimate, which takes the binding energy for the barrier. Its prefactor of 1e16 per second is assumed, and could be off by two or three powers of ten. Each 0.1 eV of error in the energy is about another, and r²SCAN+rVV10 mostly binds too strongly, so the true rate is probably higher, and may lie outside the range. A reaction may come first.", "150 °C": {"r²SCAN+rVV10": 8, "range_over_the_functionals": [8, 8]}, "300 °C": {"r²SCAN+rVV10": 10, "range_over_the_functionals": [10, 10]}}, "in_r²SCAN+rVV10": {"geometry": {"about": "A bond here is a distance within 0.4 Å of the sum of two covalent radii, or 0.3 Å with H.", "binding": "No atom of it is within bonding distance of the surface, and it has no ordinary hydrogen bond.", "pair_that_comes_nearest_to_a_bond_ang": {"adsorbate H to surface C": 2.66}, "height_of_its_lowest_C_over_the_outermost_C_ang": 3.3, "largest_move_in_the_slab_but_for_H_ang": {"C": 0.02}, "shortest_distance_to_its_periodic_images_ang": 5.18}, "parts_of_the_energy_eV": {"straining_the_slab": 0.0, "straining_the_adsorbate": 0.13, "between_its_periodic_images_without_the_slab": -0.01, "joining_the_two_in_those_shapes": -0.82}, "rVV10's_term_within_the_whole_eV": -0.56, "bader_charges_e": {"net_on_the_adsorbate's_atoms": 0.01}, "dipole_of_the_free_adsorbate_debye": 0.0, "work_function_clean_and_covered_eV": [4.27, 4.07], "other_relaxed_structures": [{"binding": "No atom of it is within bonding distance of the surface, and it has no ordinary hydrogen bond.", "energy_from_the_same_zero_eV": -0.66}], "structure": {"about": "In Å, from the slab's nearest atom, with z along the outward normal.", "cell_ang": [[12.274, 0.0, 0.0], [-6.137, 10.629, 0.0], [0.0, 0.0, 24.0]], "adsorbate": ["Sn 1.68 2.51 4.35", "C 0.07 4.84 3.45", "N 1.39 4.27 3.36", "C 2.43 5.28 3.43", "H -0.09 5.56 2.63", "H -0.12 5.40 4.39", "H -0.70 4.07 3.36", "H 3.42 4.84 3.32", "H 2.42 5.85 4.38", "H 2.30 6.00 2.62", "C 2.86 -0.13 3.56", "N 2.97 1.30 3.35", "C 4.36 1.72 3.34", "H 1.81 -0.43 3.60", "H 3.35 -0.49 4.48", "H 3.33 -0.66 2.71", "H 4.91 1.16 2.58", "H 4.44 2.79 3.09", "H 4.88 1.56 4.30", "C -0.95 1.78 5.61", "N -0.05 1.46 4.52", "C -0.74 1.03 3.32", "H -1.53 0.90 5.89", "H -0.39 2.10 6.49", "H -1.67 2.58 5.36", "H -1.30 0.11 3.51", "H -0.02 0.83 2.52", "H -1.46 1.78 2.94", "C 1.95 4.07 6.94", "N 2.48 2.97 6.16", "C 3.04 1.92 6.98", "H 1.49 4.81 6.28", "H 2.75 4.57 7.50", "H 1.18 3.75 7.67", "H 3.44 1.11 6.36", "H 2.32 1.47 7.68", "H 3.88 2.31 7.58"], "nearest_atoms_of_the_slab": ["C 0.00 0.00 0.00", "C -1.23 0.71 0.00", "C 1.23 0.71 0.01", "C 4.91 0.00 0.01", "C 2.46 7.09 0.02", "C 1.23 6.38 0.02", "C 6.14 0.71 0.02", "C 3.68 0.71 0.00", "C -1.23 4.96 0.02", "C 0.00 4.25 0.02", "C 2.46 0.00 0.01", "C 2.45 -1.42 0.01", "C -1.23 6.38 0.02", "C -1.23 2.13 0.01", "C 3.68 6.38 0.03", "C 1.23 4.96 0.02", "C 6.14 2.13 0.02", "C 3.68 2.13 0.01", "C 0.00 7.09 0.02", "C 4.91 2.83 0.02", "C 1.23 2.13 0.02", "C 3.68 -2.13 0.02", "C 3.68 4.96 0.03", "C 2.45 4.25 0.02", "C 0.00 2.83 0.02", "C 4.91 -1.42 0.02", "C -2.45 2.83 0.02", "C 0.00 -1.42 0.01"]}}, "orbital_levels_from_the_vacuum_eV": {"about": "An empty level within 1.2 eV of the vacuum is left out.", "r²SCAN+rVV10": {"free_adsorbate": {"highest_filled": -4.72}}}, "runs_below": "They are those on the slab with its adsorbate, and any that ran out of memory. The references' had like inputs, and are left out with their warnings. The first steps were stopped after six on purpose, which the DFT code can call a failure.", "run_times": ["run in the DFT code that needed more memory: 44 s on 8 vCPUs (AMD EPYC).", "relaxations with a learned potential, and not DFT (87 atoms): 51 s on one shared H100.", "search for poses with the learned potential PET-MAD-S 1.6.0 and D3 (87 atoms): 1,881 s on 16 vCPUs (AMD EPYC).", "r²SCAN+rVV10 first steps from several poses in the DFT code, 3 runs (87 atoms): 665 to 1,154 s each on 8 vCPUs (Intel Xeon).", "r²SCAN+rVV10 relaxation, 4 runs (87 atoms): 50 to 208 s each on 8 vCPUs (AMD EPYC).", "r²SCAN+rVV10 single point, 3 runs (87 atoms): 60 to 133 s each on 8 vCPUs (AMD EPYC).", "rev-vdW-DF2 and RPBE single points (87 atoms): 134 s on 8 vCPUs (Intel Xeon)."]}